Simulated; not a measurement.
{"formula": "Ca3Al3SbSi2O14", "space_group": "P321", "property": "thermal expansion", "method": {"name": "the quasi-harmonic approximation to first order (Grüneisen's relation), by finite displacements in r²SCAN", "program": "The DFT code for the forces and stresses, with our own scripts for the phonons and their sums", "known_error": "In our test of r²SCAN on 31 insulators without moments, mostly simple and all bonded in three dimensions, the mean coefficient near 300 K was typically 9% from the measured one, and nine in ten were within 20%, while the seven whose axes were compared, all uniaxial, were typically 1 × 10⁻⁶/K off along an axis and 4 at worst, which a crystal that expands more may exceed."}, "notes": ["The phonons are frozen waves at 2 special wavevectors, in supercells of up to 46 atoms, with the crystal pulled and pushed by up to 0.8%.", "The modes and the stiffness are kept as at 0 K, so above 300 K a real crystal's coefficient usually rises further than these do.", "The full quasi-harmonic approximation, which lets the crystal soften as it swells and here, as a simplification, takes each frequency as a straight line in the strain, tends to overshoot in insulators.", "The listed modes are at the volume of 0 K, and their Grüneisen parameters are for pressure from all sides. A single mode's is less sure than a group's, above all at a low frequency.", "Left out are defects, melting and other changes of phase, and any anharmonicity beyond the modes' shift with strain.", "A mean coefficient is over the directions, and at one temperature unless a range is named. The bulk moduli are Reuss's bound. Those at 0 and 300 K are the static lattice's at those temperatures' volumes, so they have only the softening that comes from swelling. The modes are grouped by frequency, and their Grüneisen parameters are weighted by heat capacity. Those, the thermal pressures and any compliances are at the volume of 0 K with zero-point motion, and the mean coefficient is the thermal pressure over three times the modulus there.", "The values leave out spin–orbit coupling.", "The remaining notes are on the crystal's structure and ground state.", "The gap in r²SCAN is typically 20 to 30% too narrow, by our tests."], "values": {"mean_linear_expansion_at_300_K_1e-6_per_K": 7.4, "expansion_by_axis_at_300_K_1e-6_per_K": {"a": 8.3, "b": 8.3, "c": 5.7}, "thermal_pressure_by_axis_at_300_K_MPa_per_K": {"a": 2.5, "b": 2.5, "c": 2.7}, "compliances_at_0_K_per_TPa": {"S11 + S12": 5.23, "S13": -1.77, "S33": 5.42}, "mean_linear_expansion_by_temperature_1e-6_per_K": {"100 K": 3.8, "200 K": 6.1, "300 K": 7.4, "400 K": 8.2, "500 K": 8.7, "700 K": 9.1, "1000 K": 9.4, "1300 K": 9.6}, "mean_linear_expansion_from_300_to_1000_K_1e-6_per_K": 8.9, "fully_quasi_harmonic_expansion_at_300_K_1e-6_per_K": 7.7, "mean_gruneisen_parameter_at_300_K": 1.07, "mean_frequency_by_third_of_the_modes_cm-1": {"lowest": 165, "middle": 388, "highest": 782}, "gruneisen_parameter_by_third_of_the_modes": {"lowest": 1.4, "middle": 0.8, "highest": 0.8}, "part_of_mean_expansion_by_third_of_the_modes_1e-6_per_K": {"lowest": 4.5, "middle": 2.0, "highest": 0.9}, "thermal_pressure_at_300_K_MPa_per_K": 2.5, "zero_point_swelling_percent_of_volume": 0.75, "volume_at_300_K_Å3_per_atom": 12.05, "density_at_300_K_g_per_cm3": 3.61, "static_bulk_modulus_GPa": 117, "bulk_modulus_at_0_K_GPa": 114, "bulk_modulus_at_300_K_GPa": 112, "heat_capacity_at_constant_pressure_at_300_K_J_per_K_mol_atoms": 17.2, "specific_heat_at_300_K_J_per_g_K": 0.657, "calculated_wavevectors": [{"at": "M", "percent_of_zone": 50.0, "modes_as_cm-1_and_gruneisen_parameter": [[60, 4.0], [68, 0.1], [83, 0.3], [87, 1.2], [87, 0.8], [111, 0.6], [112, 3.7], [131, 1.8], [136, 1.6], [147, 0.9], [155, 2.1], [166, 2.3], [178, 0.86], [197, 0.42], [200, 0.91], [208, 0.65], [209, 0.76], [217, 1.68], [218, 1.61], [221, -0.06], [242, 0.55], [244, 1.41], [257, 0.32], [265, 1.46], [275, 1.58], [277, 1.49], [287, 1.29], [315, 1.0], [319, 0.41], [332, 0.65], [338, 0.41], [344, 0.18], [349, 0.6], [367, 0.42], [369, 0.79], [374, 0.77], [403, 0.53], [414, 0.42], [434, 0.45], [465, 0.58], [469, 0.64], [478, 0.59], [502, 0.61], [505, 0.92], [514, 0.96], [574, 1.31], [594, 0.98], [611, 0.95], [618, 0.8], [638, 0.76], [639, 0.72], [646, 0.8], [654, 0.74], [658, 0.67], [665, 0.72], [723, 0.82], [749, 0.75], [752, 1.02], [800, 1.11], [800, 0.9], [800, 0.85], [907, 0.59], [919, 0.41], [924, 0.41], [943, 0.52], [955, 0.5], [996, 0.47], [997, 0.47], [998, 0.49]]}, {"at": "L", "percent_of_zone": 50.0, "modes_as_cm-1_and_gruneisen_parameter": [[82, 7.2], [91, 6.7], [100, 1.9], [103, -0.4], [110, 1.2], [122, 2.9], [132, 0.1], [137, 2.2], [150, 0.4], [158, 0.6], [164, 0.4], [171, 0.49], [173, 1.3], [178, 1.03], [180, 1.3], [198, 1.6], [204, 0.71], [222, -0.26], [226, 0.93], [230, 1.14], [232, 1.68], [234, 1.23], [247, 0.11], [252, 1.22], [259, 0.59], [262, 1.71], [274, 0.92], [281, 1.58], [284, 0.88], [311, 1.24], [334, 0.71], [342, 0.54], [345, 0.78], [357, 1.27], [371, 0.38], [406, 0.32], [409, 0.66], [419, 0.42], [459, 0.47], [469, 0.71], [477, 0.41], [486, 0.65], [493, 0.36], [520, 0.95], [526, 0.97], [548, 1.27], [588, 1.02], [592, 0.8], [601, 0.78], [630, 0.71], [636, 0.72], [652, 0.77], [661, 0.79], [666, 0.8], [671, 0.74], [723, 0.82], [731, 0.92], [732, 0.92], [786, 0.97], [789, 0.97], [869, 0.79], [913, 0.58], [928, 0.55], [931, 0.5], [932, 0.54], [943, 0.5], [956, 0.5], [1018, 0.38], [1026, 0.38]]}]}, "structure": {"cell": {"a": 8.019, "c": 4.92}, "sites": [["Ca", "3e", 0.4254, 0, 0], ["Al", "3f", 0.7441, 0, 0.5], ["Sb", "1a", 0, 0, 0], ["Si", "2d", "1/3", "2/3", 0.4586], ["O", "2d", "1/3", "2/3", 0.7836], ["O", "6g", 0.0928, 0.227, 0.7608], ["O", "6g", 0.1562, 0.6849, 0.323]], "relaxed_in": "r²SCAN", "starting_structure": "a calculated one from the Materials Cloud three-dimensional crystals database, as copied in the data set Massive Atomic Diversity"}, "ground_state": {"method": "r²SCAN", "program": "dft", "energy_above_hull_meV_per_atom": 3, "magnetic_order": "none"}, "notes_on_the_results": {"notes": ["As a check, a set that samples the zone more coarsely (one special wavevector, in a supercell of 92 atoms) gives a mean coefficient of 7.7 × 10⁻⁶/K and a mean Grüneisen parameter of 1.11, both at 300 K. Along an axis the two sets' coefficients differ by up to 0.3 × 10⁻⁶/K. Both sets were chosen by the learned potentials PET-OMAD and PET-MAD, which give 8.0 and 7.5 × 10⁻⁶/K for the mean coefficient at 300 K, on structures that the potentials relaxed and DFT didn't.", "In the coarser set of wavevectors, the Grüneisen parameters of the groups of modes differ by up to 0.15, and their mean frequencies by up to 2%.", "Modes with a negative Grüneisen parameter cancel under 1% of what the rest adds to the mean coefficient. In the coarser set that share is 2%.", "In DFT the crystal has no imaginary mode at the wavevectors that were calculated for these numbers, near the volume that zero-point motion gives it. It is stable throughout the zone in the learned potentials PET-OMAD, PET-MAD and PET-OMat, on structures that the potentials relaxed and DFT didn't.", "A separate calculation of its harmonic spectrum, by frozen waves, found no imaginary mode at its own wavevectors."]}, "run_times": {"this_property": ["The learned potential PET-OMAD, relaxation, and quasi-harmonic phonons in supercells (23-atom unit cell): 5.6 min on 4 vCPUs (AMD EPYC).", "The learned potential PET-MAD, relaxation, and quasi-harmonic phonons in supercells (23-atom unit cell): 8.2 min on 4 vCPUs (AMD EPYC).", "The learned potential PET-OMat, relaxation, and quasi-harmonic phonons in supercells (23-atom unit cell): 5.7 min on 4 vCPUs (AMD EPYC).", "r²SCAN single point, 30 runs (23 atoms, 112 k-points): 19 to 33 s each on 4 vCPUs (AMD EPYC), summing to 12 min.", "r²SCAN single point, 332 runs: from 10 s (46 atoms, 20 k-points) to 36 s (92 atoms, 12 k-points) on 16 vCPUs (AMD EPYC), summing to 1.7 h.", "Together these used 30 vCPU-hours."]}}